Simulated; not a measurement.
{"formula": "Co2IO6", "space_group": "P2/m", "property": "magnetic ground state among collinear orders", "method": {"name": "r²SCAN+U (U = 2.3 eV on Co)", "program": "dft", "known_error": "On oxides and halides with a U in our tests, it told rightly whether a magnet has a net moment or is an antiferromagnet in 158 of 184, missed measured ordered moments by 0.3 μB on average, and gave an order to 10 of 11 that really have none. Its competing phases and elements may have used any of our builds. Put on one zero, their energies agreed within 0.13 meV per atom in nine of ten, but about one magnetic run in fifty ended in another state."}, "notes": ["The moments are spins alone, and a site's is that within a sphere whose radius is about 0.4 of its atom's shortest bond.", "A label such as Co1 counts that element's sites, in the structure's order.", "The values with spin–orbit coupling rest on a further run, with no atom moved and the spins started along c. All the others leave it out.", "In our tests on oxides, the gap in r²SCAN with a U missed measured ones by 0.5 eV on average, and was about as often too wide as too narrow.", "With a U, an order of the d orbitals can distort a crystal far more than it really does."], "caution": "Some of these results are doubtful; see the notes after them.", "values": {"magnetic_order": "antiferromagnetic", "kind_of_order_is_decided_in_this_method": false, "net_moment_μB_per_formula_unit": 0.0, "site_moments_μB": {"Co1": [2.55, -2.55], "Co2": [2.94, -2.94], "O3": [0.12, -0.12], "O4": [0.07, -0.07]}, "with_spin_orbit": {"sizes_of_spin_moments_μB": {"Co": {"from": 2.54, "to": 2.93}}}, "without_it_on_the_same_k_points": {"sizes_of_spin_moments_μB": {"Co": {"from": 2.55, "to": 2.94}}}, "list_of_orders": [{"order": "the ground state's order (spins opposed in all of the Co1–Co1 pairs at 3.26 Å, all of the Co2–Co2 pairs at 3.27 Å and all of the Co1–Co2 pairs at 3.61 Å)", "energy_meV_per_magnetic_atom": -54}, {"order": "spins opposed in none of the Co1–Co1 pairs at 3.26 Å, all of the Co2–Co2 pairs at 3.27 Å and all of the Co1–Co2 pairs at 3.61 Å", "energy_meV_per_magnetic_atom": -50}, {"order": "spins opposed in all of the Co1–Co1 pairs at 3.26 Å, none of the Co2–Co2 pairs at 3.27 Å and all of the Co1–Co2 pairs at 3.61 Å", "energy_meV_per_magnetic_atom": -47}, {"order": "parallel spins", "energy_meV_per_magnetic_atom": 0}]}, "structure": {"cell": {"a": 4.777, "b": 8.407, "c": 5.133, "beta": 91.02}, "sites": [["Co", "2i", 0, 0.1932, 0], ["Co", "2l", 0.5, 0.3055, 0.5], ["I", "1c", 0, 0, 0.5], ["I", "1e", 0.5, 0.5, 0], ["O", "2m", 0.1941, 0, 0.8144], ["O", "2n", 0.3001, 0.5, 0.3115], ["O", "4o", 0.2262, 0.163, 0.3531], ["O", "4o", 0.2802, 0.3406, 0.8324]], "relaxed_in": "r²SCAN+U (U = 2.3 eV on Co)", "starting_structure": "a calculated one from the Alexandria database"}, "ground_state": {"method": "r²SCAN+U", "program": "dft", "energy_above_hull_meV_per_atom": 25}, "notes_on_the_results": {"notes": ["By their coarse meshes of k-points, the list's energies can be several meV off.", "The crystal's relaxation began in space group Pnnm with 18 atoms in the primitive cell, and didn't keep that symmetry.", "Spins are opposed in all of the Co1–Co1 pairs at 3.25 Å and in all of the Co2–Co2 pairs at 3.27 Å. The spins form alternating (011) layers, 1.7 to 2.7 Å apart.", "This is the lowest state found from 35 collinear starts. The list's distances and energies, per Co, are from rougher runs with fewer k-points, on the structure relaxed from parallel spins. With the two compared states relaxed and with the full k-points, this state lies 56 meV per Co below parallel spins. The list leaves out further states, from −43 up.", "The electrons with a U may settle in several states, and this is the lowest that a search found in this cell. The orbitals with a U have less symmetry than the starting structure, and the atoms were free to follow."]}}